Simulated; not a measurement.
{"formula": "Rb2InPuCl6", "space_group": "P2_1/c", "property": "effective masses", "method": {"name": "r²SCAN+rVV10 without spin–orbit coupling or phonons, as the bare bands' conductivity masses, averaged over each edge's carriers at 300 K", "program": "The DFT code and BoltzTraP2 26.3.1"}, "notes": ["A carrier's mass is the harmonic mean over directions.", "The distance to the next band is the least at one k-point, among the states within 0.1 eV of the edge.", "A density-of-states mass is that of one band with both spins which would hold as many carriers.", "The moments are held in their order, which a real crystal may have lost at 300 K. Another order, even of nearly the same energy, can halve or double a heavy mass.", "Values are capped at 50 mₑ. A heavier mass is only rough, and the interpolation's noise can make it far too light.", "In reality an actinide's 5f bands are much changed by spin–orbit coupling and by correlation, which are left out, so the figures for any edge that is made of them are only a rough guide.", "Coordinates of k are in the reciprocal axes of the conventional cell.", "The remaining notes are on the crystal's structure and ground state.", "A partly filled 5f shell has several states in r²SCAN, and a calculation can end in one that is up to 0.1 eV per atom above the lowest, with another gap and another ranking of the magnetic orders.", "r²SCAN puts the filled 5f levels of plutonium too high and the empty ones too low, so the real gap may be much wider than r²SCAN's, as it was by 1.5 to 2 eV in our tests of three dioxides.", "With spin–orbit coupling a gap in r²SCAN+rVV10 is usually too narrow, so it needn't be nearer the real one than the gap without.", "r²SCAN+rVV10 can choose the wrong magnetic order, or give one to a crystal that really has none."], "caution": "Some of these results are doubtful; see the notes after them.", "structure": {"cell": {"a": 7.413, "b": 8.256, "c": 12.699, "beta": 122.34}, "sites": [["Rb", "4e", 0.209, 0.0863, 0.7478], ["In", "2a", 0, 0, 0], ["Pu", "2d", 0.5, 0, 0.5], ["Cl", "4e", 0.1491, 0.1704, 0.4504], ["Cl", "4e", 0.2715, 0.7164, 0.4335], ["Cl", "4e", 0.3927, 0.0508, 0.2629]], "relaxed_in": "r²SCAN+rVV10", "starting_structure": "a calculated one from the Alexandria database"}, "values": {"electron_mass_mₑ": 24, "electron_masses_by_direction_mₑ": {"at 3° from the normal to the ab plane": 21, "along b": 21, "at 3° from a": 32}, "electron_density_of_states_mass_mₑ": 11, "effective_density_of_conduction_states_at_300_K_per_cm3": 9.6e+20, "conduction_bottom_at": "Γ", "distance_to_the_next_conduction_band_of_its_spin_eV": 0.0, "distance_to_the_conduction_bottom_of_the_other_spin_eV": 1.63, "hole_mass_mₑ": "over 50", "hole_masses_by_direction_mₑ": {"along b": "over 50", "at 11° from the normal to the bc plane": "over 50", "at 11° from c": "over 50"}, "hole_density_of_states_mass_mₑ": 24, "effective_density_of_valence_states_at_300_K_per_cm3": 2.9e+21, "valence_top_at": "Γ", "distance_to_the_next_valence_band_of_its_spin_eV": 0.0, "distance_to_the_valence_top_of_the_other_spin_eV": 0.89}, "ground_state": {"method": "r²SCAN+rVV10", "program": "dft", "energy_above_hull_meV_per_atom": 56, "magnetic_order": "ferromagnetic", "kind_of_order_is_decided_in_this_method": false}, "notes_on_the_results": {"notes": ["Holes, whose edge lies at Γ: 43000 mₑ along b, 44000 at 11° from the normal to the bc plane and 52000 at 11° from c, with a harmonic mean of 46000. Their density-of-states mass, that of one band with both spins which would hold as many carriers as all their valleys do, is 23.7 mₑ. Two bands of one spin meet at the edge, to within 5 meV. The other spin's edge lies about 0.89 eV lower.", "HSE06 puts the valence top at zone-boundary point k = (0, 0.5, 0.5), so the holes' masses may differ from these.", "The gap of these bands, 1.12 eV, is well under HSE06's, 3.05, so their edges may be other states than the real ones, or have other shapes.", "A check of the slopes at some points suggests that the interpolation makes the electrons about 10% too heavy.", "The remaining notes are on the crystal's structure and ground state.", "The ground state's moments on plutonium are the spins alone, without the orbital moments that spin–orbit coupling brings. The real moments on plutonium, and their order, may be quite different, or they may vanish.", "The magnetic order is undecided, since the lowest states are too close to rank with confidence. The spins lie 7.4 Å or more apart and hardly couple, so they would be paramagnetic at all but the lowest temperatures."], "on_the_method": {"known_error": "We have no test on magnets or on bands as narrow as its electrons' and holes', whose masses depend strongly on the functional, and whose real carriers often hop as small polarons."}}, "run_times": {"this_property": ["r²SCAN+rVV10 single point with band energies, 4 runs (20 atoms, 72 k-points, spin-polarised): from 4.6 min (bands at 110 k-points) to 7.3 min (bands at 320 k-points) on 16 vCPUs (Intel Xeon), summing to 25 min.", "BoltzTraP2, band interpolation and Boltzmann transport (20 atoms, 12 bands, 114 irreducible k-points): 4 s on 4 vCPUs (Intel Xeon).", "Together these used 6.6 vCPU-hours."]}}